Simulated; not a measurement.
{"material": "amorphous Ge₀.₉In₀.₁O₁.₉₅ on InGaP₂", "family": "amorphous insulators on silicon, germanium and other cubic channels", "design": {"channel": "InGaP2", "host": "Ge", "guest": "In", "share": 0.1, "nitrogen": 0}, "what": "one periodic stack of amorphous Ge₀.₉In₀.₁O₁.₉₅ and InGaP₂(001), with two interfaces", "formula": "Ga24In28Ge41O100P40", "method": "A stack is periodic, with two abrupt interfaces on InGaP₂(001), and has no native oxide, interlayer, hydrogen or fixed charge. Both of the channel's faces end in Ga and In. The insulator has just enough extra anions to take the electrons of the faces' cut bonds. The channel is an unstrained, ordered cell of eight atoms, and not a random alloy. The insulator was melted and quenched between the faces by the learned potential PET-MAD, with every mass set to 25 u, under restraints that keep the channel whole, its back bonds free of anions, the anions apart and the film unpolarised. Then r²SCAN relaxed it for up to about eight steps at one k-point, with the channel's inner planes held, and lined up the two sides by the potentials at their atoms. The insulator's edges are medians over 6 cells of the glass alone, which PET-MAD quenched and r²SCAN relaxed. They are from PBE0 with 1/ε∞ of exact exchange, in one snapshot of PET-MAD's zero-point and 300 K vibrations. The channel's edges are HSE06's at r²SCAN's lattice, with the valence edge raised as spin–orbit coupling raises r²SCAN's. The code is our DFT code, but for the channel's lattice and spin–orbit shift and the glass's ε∞, which are VASP's.", "check_against_measurements": {"summary": "This method failed its check, against internal photoemission from one group on 12 channels and photoemission from seven groups on silicon. Between channels, a change in the insulator's conduction edge over the channel's valence edge was 0.68 eV off (root mean square), where 0.5 was allowed and predicting no change gives 0.70. A change of insulator was 0.69 eV off for electrons, against 0.64, and 0.87 for holes, against 0.92. Without silica, both were about twice as far off as predicting no change. Against internal photoemission, the conduction edges of insulators other than silica lay 0.5 eV too low on silicon, on average, and 0.5 eV too high on germanium. Barriers for holes were 0.7 eV too high on average, and Al₂O₃'s and HfO₂'s on silicon 0.9 to 2.3 eV too high. Nine of the alloy channels weren't compared, SiGe among them. The channel's gap, which the barrier for electrons subtracts, is unchecked, as are the density, the permittivity and the bonds.", "properties": {}}, "caveats": ["The potential feels no long-range field, and it sets where the ions near the interface end up, and so the interface's dipole. Melting eight pairs again in r²SCAN moved their mean barriers by up to 0.7 eV, and the standard errors leave that out.", "A stack has a gap if r²SCAN gives it over 0.3 eV at its one k-point. The others are averaged in, and the mean is unsound if they are the majority.", "By our own rule, a cell is partly crystallised if its cations' strongest Bragg peak is over half a perfect crystal's. Glassy ones have 0.15 to 0.4 of it, and some lie between.", "The hybrid's gaps of these glasses can miss those of real films by about 2 eV either way. Silica's is 9.9 eV against a measured 8.9 (Afanas'ev and Stesmans, 2000)."], "this_stack": {"electron_barrier_ev": 1.661, "hole_barrier_ev": 2.869, "r2scan_gap_at_one_k_point_ev": 0.13}, "mean_of_all_stacks": {"electron_barrier_ev": 0.846, "hole_barrier_ev": 3.683, "percent_with_a_gap": 70.0}, "partly_crystallised": false, "strongest_bragg_peak_of_the_cations": 0.181, "mean_atom_of_the_channel_faces": {"bonds_to_insulator_anions": 2.312, "bonds_to_insulator_cations": 0.125, "bonds_along_the_face": 0.0, "share_with_under_four_bonds": 0.0}, "largest_force_left_ev_angstrom": 0.123, "quench_ps": 15.0, "structure_from_learned_potential": {"lattice_angstrom": [[11.355, 0.0, 0.0], [0.0, 11.355, 0.0], [0.0, 0.0, 32.663]], "sites_fractional": [["Ga", 0.0131, 0.0117, 0.4323], ["In", 0.224, 0.2244, 0.4381], ["Ga", 0.9903, 0.4926, 0.4334], ["In", 0.2564, 0.7519, 0.4439], ["Ga", 0.5363, 0.0127, 0.4315], ["In", 0.757, 0.2581, 0.43], ["Ga", 0.5198, 0.5069, 0.4364], ["In", 0.7545, 0.7424, 0.4389], ["P", 0.1225, 0.3766, 0.3928], ["P", 0.395, 0.1312, 0.3943], ["P", 0.1179, 0.8655, 0.3929], ["P", 0.3966, 0.6359, 0.3956], ["P", 0.6151, 0.3761, 0.3889], ["P", 0.8962, 0.1343, 0.3876], ["P", 0.6296, 0.869, 0.391], ["P", 0.8918, 0.6309, 0.3906], ["Ga", 0.007, 0.2578, 0.3467], ["In", 0.2537, 0.9998, 0.3515], ["Ga", 0.0048, 0.7524, 0.3475], ["In", 0.2585, 0.5077, 0.3511], ["Ga", 0.4992, 0.2511, 0.3477], ["In", 0.7579, 0.0049, 0.3482], ["Ga", 0.5046, 0.7519, 0.3484], ["In", 0.7544, 0.504, 0.3484], ["P", 0.1144, 0.125, 0.3042], ["P", 0.3856, 0.375, 0.3042], ["P", 0.1144, 0.625, 0.3042], ["P", 0.3856, 0.875, 0.3042], ["P", 0.6144, 0.125, 0.3042], ["P", 0.8856, 0.375, 0.3042], ["P", 0.6144, 0.625, 0.3042], ["P", 0.8856, 0.875, 0.3042], ["Ga", 0.0, 0.0, 0.2607], ["In", 0.25, 0.25, 0.2607], ["Ga", 0.0, 0.5, 0.2607], ["In", 0.25, 0.75, 0.2607], ["Ga", 0.5, 0.0, 0.2607], ["In", 0.75, 0.25, 0.2607], ["Ga", 0.5, 0.5, 0.2607], ["In", 0.75, 0.75, 0.2607], ["P", 0.1144, 0.375, 0.2173], ["P", 0.3856, 0.125, 0.2173], ["P", 0.1144, 0.875, 0.2173], ["P", 0.3856, 0.625, 0.2173], ["P", 0.6144, 0.375, 0.2173], ["P", 0.8856, 0.125, 0.2173], ["P", 0.6144, 0.875, 0.2173], ["P", 0.8856, 0.625, 0.2173], ["Ga", 0.0, 0.25, 0.1738], ["In", 0.25, 0.0, 0.1738], ["Ga", 0.0, 0.75, 0.1738], ["In", 0.25, 0.5, 0.1738], ["Ga", 0.5, 0.25, 0.1738], ["In", 0.75, 0.0, 0.1738], ["Ga", 0.5, 0.75, 0.1738], ["In", 0.75, 0.5, 0.1738], ["P", 0.1144, 0.125, 0.1304], ["P", 0.3856, 0.375, 0.1304], ["P", 0.1144, 0.625, 0.1304], ["P", 0.3856, 0.875, 0.1304], ["P", 0.6144, 0.125, 0.1304], ["P", 0.8856, 0.375, 0.1304], ["P", 0.6144, 0.625, 0.1304], ["P", 0.8856, 0.875, 0.1304], ["Ga", 0.9986, 0.001, 0.0876], ["In", 0.2429, 0.2569, 0.0836], ["Ga", 0.0011, 0.5028, 0.0856], ["In", 0.2555, 0.7424, 0.0874], ["Ga", 0.4967, 0.0076, 0.0878], ["In", 0.7566, 0.2435, 0.0874], ["Ga", 0.4998, 0.5, 0.089], ["In", 0.7487, 0.7569, 0.0846], ["P", 0.1066, 0.3834, 0.0381], ["P", 0.3986, 0.1456, 0.042], ["P", 0.1296, 0.8887, 0.0503], ["P", 0.3773, 0.6039, 0.0458], ["P", 0.6297, 0.3853, 0.0497], ["P", 0.8802, 0.1169, 0.0387], ["P", 0.6012, 0.8819, 0.0439], ["P", 0.9054, 0.6433, 0.0413], ["Ga", 0.9736, 0.2655, 0.9988], ["In", 0.2816, 0.9934, 0.0066], ["Ga", 0.0511, 0.7581, 0.0023], ["In", 0.2675, 0.4796, 0.988], ["Ga", 0.5133, 0.2923, 0.0004], ["In", 0.7158, 0.0183, 0.9976], ["Ga", 0.4851, 0.7426, 0.0055], ["In", 0.7531, 0.5236, 0.0079], ["Ge", 0.1833, 0.2625, 0.9322], ["O", 0.023, 0.6795, 0.6796], ["O", 0.4679, 0.4331, 0.9718], ["O", 0.3441, 0.4178, 0.632], ["O", 0.8608, 0.4634, 0.7175], ["Ge", 0.1526, 0.5647, 0.5117], ["O", 0.7818, 0.9077, 0.8588], ["O", 0.419, 0.151, 0.8342], ["Ge", 0.4928, 0.8565, 0.6788], ["O", 0.0365, 0.207, 0.9448], ["Ge", 0.9521, 0.3713, 0.8489], ["O", 0.3721, 0.0177, 0.7646], ["Ge", 0.7977, 0.3895, 0.9258], ["O", 0.6747, 0.1233, 0.6944], ["O", 0.8885, 0.9685, 0.4657], ["O", 0.161, 0.8945, 0.7434], ["O", 0.0936, 0.9277, 0.5661], ["O", 0.9671, 0.2203, 0.8602], ["O", 0.865, 0.4006, 0.4511], ["O", 0.6398, 0.592, 0.4605], ["Ge", 0.1396, 0.3039, 0.5297], ["In", 0.0966, 0.7214, 0.7363], ["Ge", 0.3587, 0.281, 0.656], ["Ge", 0.3019, 0.4567, 0.7212], ["O", 0.3184, 0.823, 0.5729], ["O", 0.6696, 0.6224, 0.7211], ["O", 0.4467, 0.6018, 0.8116], ["O", 0.7674, 0.9995, 0.5369], ["O", 0.1347, 0.0829, 0.4556], ["O", 0.0109, 0.5329, 0.6169], ["O", 0.223, 0.814, 0.9117], ["O", 0.7129, 0.901, 0.95], ["O", 0.3195, 0.3083, 0.707], ["O", 0.8078, 0.3756, 0.6295], ["O", 0.5991, 0.8645, 0.7186], ["Ge", 0.7888, 0.0618, 0.4898], ["O", 0.6115, 0.6373, 0.9897], ["O", 0.858, 0.3587, 0.9749], ["Ge", 0.6037, 0.1935, 0.917], ["O", 0.342, 0.8315, 0.8143], ["In", 0.6258, 0.6889, 0.6058], ["O", 0.4641, 0.9429, 0.4746], ["O", 0.8983, 0.4478, 0.8919], ["O", 0.0418, 0.3425, 0.7596], ["O", 0.6131, 0.0576, 0.8939], ["O", 0.7434, 0.7892, 0.7833], ["Ge", 0.7401, 0.972, 0.9044], ["O", 0.0106, 0.8452, 0.9574], ["O", 0.265, 0.1724, 0.6374], ["O", 0.2757, 0.2752, 0.4987], ["O", 0.8628, 0.4015, 0.8079], ["Ge", 0.0619, 0.9271, 0.6179], ["O", 0.9341, 0.8441, 0.6236], ["O", 0.3016, 0.0333, 0.5342], ["O", 0.3998, 0.5911, 0.5736], ["O", 0.1328, 0.3981, 0.9119], ["O", 0.7186, 0.2831, 0.8997], ["Ge", 0.1052, 0.4669, 0.7822], ["O", 0.2559, 0.4566, 0.7734], ["O", 0.0179, 0.5408, 0.4869], ["O", 0.814, 0.2178, 0.4937], ["O", 0.093, 0.4328, 0.837], ["Ge", 0.7175, 0.5898, 0.5103], ["O", 0.1789, 0.6659, 0.9849], ["O", 0.7832, 0.6435, 0.6432], ["O", 0.2553, 0.5906, 0.4737], ["O", 0.0347, 0.0739, 0.6322], ["O", 0.8068, 0.7093, 0.4967], ["Ge", 0.8872, 0.7435, 0.6595], ["Ge", 0.9747, 0.1238, 0.9008], ["Ge", 0.9438, 0.3919, 0.6093], ["O", 0.6117, 0.1808, 0.9718], ["O", 0.672, 0.0881, 0.4533], ["Ge", 0.3115, 0.8709, 0.7617], ["O", 0.3512, 0.8345, 0.9864], ["O", 0.7822, 0.4542, 0.5243], ["O", 0.4432, 0.6823, 0.9498], ["Ge", 0.4266, 0.3102, 0.5122], ["In", 0.5676, 0.5112, 0.7577], ["O", 0.0574, 0.3156, 0.636], ["Ge", 0.6725, 0.8546, 0.8243], ["In", 0.7259, 0.4806, 0.6727], ["O", 0.4291, 0.5355, 0.7197], ["O", 0.1481, 0.1903, 0.5643], ["O", 0.17, 0.5163, 0.699], ["O", 0.6053, 0.7478, 0.8557], ["O", 0.4706, 0.4001, 0.4733], ["O", 0.5816, 0.5088, 0.6261], ["O", 0.1891, 0.0322, 0.9558], ["O", 0.2407, 0.1843, 0.891], ["O", 0.0361, 0.6015, 0.777], ["Ge", 0.4471, 0.0289, 0.5188], ["Ge", 0.5858, 0.112, 0.6509], ["O", 0.8473, 0.8031, 0.7077], ["O", 0.4839, 0.9978, 0.6569], ["Ge", 0.4856, 0.0775, 0.7932], ["Ge", 0.2235, 0.9006, 0.5388], ["Ge", 0.6673, 0.2284, 0.7327], ["O", 0.1928, 0.8441, 0.4914], ["O", 0.6526, 0.5148, 0.8133], ["Ge", 0.5695, 0.5995, 0.846], ["O", 0.5052, 0.243, 0.6489], ["O", 0.6985, 0.855, 0.607], ["Ge", 0.4573, 0.4668, 0.5983], ["Ge", 0.6695, 0.975, 0.5773], ["O", 0.5267, 0.9653, 0.5581], ["O", 0.8101, 0.2287, 0.7529], ["O", 0.7037, 0.4964, 0.9457], ["O", 0.6762, 0.1016, 0.6085], ["Ge", 0.2871, 0.7188, 0.9476], ["O", 0.6287, 0.3728, 0.7186], ["O", 0.0403, 0.2997, 0.489], ["O", 0.4685, 0.2581, 0.9099], ["O", 0.051, 0.9966, 0.8888], ["O", 0.2338, 0.6518, 0.6337], ["Ge", 0.8875, 0.3626, 0.7548], ["O", 0.4953, 0.1727, 0.5074], ["O", 0.6196, 0.6209, 0.5483], ["O", 0.5615, 0.1922, 0.7698], ["O", 0.2705, 0.6995, 0.7602], ["O", 0.1643, 0.8803, 0.6547], ["O", 0.4624, 0.3526, 0.5618], ["O", 0.5829, 0.9706, 0.8107], ["Ge", 0.2241, 0.4879, 0.8793], ["Ge", 0.8952, 0.3591, 0.5054], ["O", 0.5365, 0.5355, 0.893], ["Ge", 0.1235, 0.1902, 0.6167], ["O", 0.2213, 0.6191, 0.8492], ["Ge", 0.3134, 0.6776, 0.8117], ["Ge", 0.3674, 0.2489, 0.869], ["Ge", 0.2264, 0.9834, 0.6911], ["O", 0.8413, 0.0817, 0.9225], ["O", 0.3346, 0.3959, 0.8581], ["Ge", 0.1195, 0.919, 0.9292], ["Ge", 0.5447, 0.5543, 0.9467], ["Ge", 0.712, 0.7662, 0.731], ["O", 0.2669, 0.2936, 0.9746], ["O", 0.9634, 0.3465, 0.5576], ["O", 0.1527, 0.6674, 0.5518], ["O", 0.2743, 0.5627, 0.9262], ["O", 0.1876, 0.4435, 0.5442], ["O", 0.3556, 0.8585, 0.7072], ["Ge", 0.2783, 0.6789, 0.5834], ["O", 0.4951, 0.7396, 0.6469], ["Ge", 0.1156, 0.574, 0.6525]]}, "structure_after_r2scan": {"lattice_angstrom": [[11.355, 0.0, 0.0], [0.0, 11.355, 0.0], [0.0, 0.0, 32.663]], "sites_fractional": [["Ga", 0.9998, 0.0112, 0.4332], ["In", 0.2173, 0.2233, 0.4376], ["Ga", 0.9802, 0.4893, 0.4333], ["In", 0.2486, 0.7591, 0.4466], ["Ga", 0.5229, 0.0087, 0.429], ["In", 0.7437, 0.2483, 0.4309], ["Ga", 0.5095, 0.4988, 0.4378], ["In", 0.7449, 0.7391, 0.4412], ["P", 0.1163, 0.3762, 0.3928], ["P", 0.3892, 0.1347, 0.3923], ["P", 0.1132, 0.8673, 0.3928], ["P", 0.3879, 0.6347, 0.3973], ["P", 0.6086, 0.3736, 0.3891], ["P", 0.8874, 0.1321, 0.3867], ["P", 0.6236, 0.8641, 0.3913], ["P", 0.8871, 0.6336, 0.3918], ["Ga", 0.0044, 0.2555, 0.3474], ["In", 0.2508, 0.9992, 0.3517], ["Ga", 0.0028, 0.7514, 0.3478], ["In", 0.2552, 0.5062, 0.3518], ["Ga", 0.4967, 0.2505, 0.3467], ["In", 0.7519, 0.999, 0.3483], ["Ga", 0.4995, 0.747, 0.3493], ["In", 0.7521, 0.5021, 0.3499], ["P", 0.1144, 0.125, 0.3042], ["P", 0.3856, 0.375, 0.3042], ["P", 0.1144, 0.625, 0.3042], ["P", 0.3856, 0.875, 0.3042], ["P", 0.6144, 0.125, 0.3042], ["P", 0.8856, 0.375, 0.3042], ["P", 0.6144, 0.625, 0.3042], ["P", 0.8856, 0.875, 0.3042], ["Ga", 0.0, 0.0, 0.2607], ["In", 0.25, 0.25, 0.2607], ["Ga", 0.0, 0.5, 0.2607], ["In", 0.25, 0.75, 0.2607], ["Ga", 0.5, 0.0, 0.2607], ["In", 0.75, 0.25, 0.2607], ["Ga", 0.5, 0.5, 0.2607], ["In", 0.75, 0.75, 0.2607], ["P", 0.1144, 0.375, 0.2173], ["P", 0.3856, 0.125, 0.2173], ["P", 0.1144, 0.875, 0.2173], ["P", 0.3856, 0.625, 0.2173], ["P", 0.6144, 0.375, 0.2173], ["P", 0.8856, 0.125, 0.2173], ["P", 0.6144, 0.875, 0.2173], ["P", 0.8856, 0.625, 0.2173], ["Ga", 0.0, 0.25, 0.1738], ["In", 0.25, 0.0, 0.1738], ["Ga", 0.0, 0.75, 0.1738], ["In", 0.25, 0.5, 0.1738], ["Ga", 0.5, 0.25, 0.1738], ["In", 0.75, 0.0, 0.1738], ["Ga", 0.5, 0.75, 0.1738], ["In", 0.75, 0.5, 0.1738], ["P", 0.1144, 0.125, 0.1304], ["P", 0.3856, 0.375, 0.1304], ["P", 0.1144, 0.625, 0.1304], ["P", 0.3856, 0.875, 0.1304], ["P", 0.6144, 0.125, 0.1304], ["P", 0.8856, 0.375, 0.1304], ["P", 0.6144, 0.625, 0.1304], ["P", 0.8856, 0.875, 0.1304], ["Ga", 0.9988, 0.9999, 0.0872], ["In", 0.2426, 0.2551, 0.0833], ["Ga", 0.0008, 0.5017, 0.0842], ["In", 0.2575, 0.74, 0.0867], ["Ga", 0.498, 0.0043, 0.0878], ["In", 0.7566, 0.2425, 0.0866], ["Ga", 0.4966, 0.5018, 0.0881], ["In", 0.7477, 0.7554, 0.0846], ["P", 0.1022, 0.3737, 0.0358], ["P", 0.3961, 0.1379, 0.0425], ["P", 0.1297, 0.8873, 0.0493], ["P", 0.3648, 0.592, 0.0437], ["P", 0.6254, 0.3825, 0.0489], ["P", 0.8748, 0.1079, 0.038], ["P", 0.5942, 0.8721, 0.0434], ["P", 0.8999, 0.6405, 0.0399], ["Ga", 0.9676, 0.2521, 0.9964], ["In", 0.2807, 0.9888, 0.0038], ["Ga", 0.0471, 0.755, 0.0024], ["In", 0.2507, 0.443, 0.9791], ["Ga", 0.5075, 0.281, 0.0017], ["In", 0.7106, 0.0052, 0.9963], ["Ga", 0.4733, 0.7312, 0.0039], ["In", 0.7452, 0.5211, 0.0059], ["Ge", 0.1828, 0.2041, 0.932], ["O", 0.9825, 0.6664, 0.6809], ["O", 0.4519, 0.4149, 0.9709], ["O", 0.3026, 0.3943, 0.6283], ["O", 0.8314, 0.439, 0.7153], ["Ge", 0.1252, 0.5557, 0.5116], ["O", 0.7545, 0.8859, 0.858], ["O", 0.4309, 0.1699, 0.8243], ["Ge", 0.4499, 0.8423, 0.6818], ["O", 0.0218, 0.1816, 0.9425], ["Ge", 0.9227, 0.3413, 0.8476], ["O", 0.3289, 0.9963, 0.7724], ["Ge", 0.7822, 0.3698, 0.9265], ["O", 0.6619, 0.1221, 0.6793], ["O", 0.8746, 0.9661, 0.466], ["O", 0.1218, 0.8689, 0.7475], ["O", 0.079, 0.9177, 0.5693], ["O", 0.9335, 0.19, 0.8581], ["O", 0.855, 0.3917, 0.4468], ["O", 0.626, 0.5891, 0.461], ["Ge", 0.1201, 0.2933, 0.5294], ["In", 0.067, 0.6907, 0.7385], ["Ge", 0.3143, 0.2609, 0.6555], ["Ge", 0.2664, 0.4416, 0.7211], ["O", 0.3018, 0.8076, 0.5757], ["O", 0.6378, 0.6013, 0.7204], ["O", 0.419, 0.5835, 0.8116], ["O", 0.7612, 0.0033, 0.541], ["O", 0.1291, 0.0781, 0.4525], ["O", 0.984, 0.5231, 0.6156], ["O", 0.2137, 0.8009, 0.9103], ["O", 0.693, 0.8799, 0.9506], ["O", 0.2687, 0.2944, 0.7051], ["O", 0.7772, 0.3683, 0.6246], ["O", 0.5517, 0.8406, 0.723], ["Ge", 0.7742, 0.0576, 0.492], ["O", 0.5989, 0.6264, 0.9872], ["O", 0.8494, 0.3449, 0.9745], ["Ge", 0.5866, 0.1764, 0.9171], ["O", 0.3001, 0.8069, 0.8185], ["In", 0.5873, 0.6753, 0.607], ["O", 0.4114, 0.9477, 0.4636], ["O", 0.8833, 0.4219, 0.8912], ["O", 0.0132, 0.3198, 0.7573], ["O", 0.5919, 0.039, 0.8947], ["O", 0.7127, 0.7699, 0.7821], ["Ge", 0.7157, 0.9488, 0.9044], ["O", 0.0087, 0.8514, 0.9591], ["O", 0.2229, 0.1474, 0.6384], ["O", 0.2585, 0.2584, 0.4997], ["O", 0.8335, 0.3726, 0.8065], ["Ge", 0.0263, 0.9141, 0.6192], ["O", 0.9025, 0.8233, 0.6208], ["O", 0.2973, 0.0222, 0.5403], ["O", 0.3732, 0.5758, 0.5758], ["O", 0.1439, 0.3606, 0.917], ["O", 0.7035, 0.2636, 0.8997], ["Ge", 0.0756, 0.4383, 0.7843], ["O", 0.2257, 0.4364, 0.7733], ["O", 0.9858, 0.5179, 0.4904], ["O", 0.8003, 0.2137, 0.4926], ["O", 0.0679, 0.3943, 0.8377], ["Ge", 0.6997, 0.5843, 0.5119], ["O", 0.1658, 0.6561, 0.9839], ["O", 0.7478, 0.6283, 0.6417], ["O", 0.2005, 0.5906, 0.467], ["O", 0.9873, 0.0616, 0.6282], ["O", 0.792, 0.7038, 0.4992], ["Ge", 0.8488, 0.7308, 0.6587], ["Ge", 0.9519, 0.1015, 0.9003], ["Ge", 0.9164, 0.3831, 0.6072], ["O", 0.6006, 0.168, 0.9716], ["O", 0.6577, 0.0769, 0.454], ["Ge", 0.2733, 0.8493, 0.7659], ["O", 0.3428, 0.8264, 0.9835], ["O", 0.7595, 0.4437, 0.5201], ["O", 0.4267, 0.6639, 0.9484], ["Ge", 0.4083, 0.299, 0.5116], ["In", 0.5361, 0.4862, 0.7563], ["O", 0.0255, 0.3023, 0.6342], ["Ge", 0.6441, 0.8312, 0.8244], ["In", 0.6952, 0.4617, 0.6715], ["O", 0.3987, 0.5104, 0.7175], ["O", 0.1222, 0.1779, 0.5636], ["O", 0.1384, 0.5145, 0.7], ["O", 0.5819, 0.7209, 0.8551], ["O", 0.4388, 0.3945, 0.4718], ["O", 0.5468, 0.4924, 0.6275], ["O", 0.1942, 0.0309, 0.9494], ["O", 0.233, 0.1577, 0.8833], ["O", 0.0047, 0.5724, 0.779], ["Ge", 0.4258, 0.0167, 0.512], ["Ge", 0.5435, 0.0961, 0.6463], ["O", 0.797, 0.7977, 0.7037], ["O", 0.4472, 0.9843, 0.6606], ["Ge", 0.4611, 0.0524, 0.7907], ["Ge", 0.2108, 0.8935, 0.5434], ["Ge", 0.6438, 0.201, 0.725], ["O", 0.1811, 0.8434, 0.4949], ["O", 0.6211, 0.4863, 0.8116], ["Ge", 0.5432, 0.5736, 0.8452], ["O", 0.4616, 0.2265, 0.6495], ["O", 0.6591, 0.8444, 0.6042], ["Ge", 0.4248, 0.4463, 0.5996], ["Ge", 0.6388, 0.9573, 0.5707], ["O", 0.5347, 0.9263, 0.5325], ["O", 0.7824, 0.2033, 0.7483], ["O", 0.689, 0.4791, 0.9451], ["O", 0.5923, 0.0857, 0.5962], ["Ge", 0.2733, 0.7043, 0.9474], ["O", 0.599, 0.3481, 0.7171], ["O", 0.0259, 0.288, 0.4873], ["O", 0.4513, 0.2387, 0.9077], ["O", 0.0391, 0.9819, 0.8867], ["O", 0.1988, 0.6463, 0.6346], ["Ge", 0.8586, 0.3384, 0.7529], ["O", 0.4772, 0.1619, 0.5037], ["O", 0.5978, 0.6129, 0.5486], ["O", 0.5355, 0.1245, 0.7518], ["O", 0.2431, 0.6778, 0.7615], ["O", 0.12, 0.8719, 0.6589], ["O", 0.4444, 0.3401, 0.5609], ["O", 0.5456, 0.9436, 0.814], ["Ge", 0.2071, 0.459, 0.8802], ["Ge", 0.885, 0.3621, 0.5025], ["O", 0.5183, 0.5107, 0.8929], ["Ge", 0.0855, 0.1732, 0.6153], ["O", 0.1867, 0.5855, 0.8481], ["Ge", 0.2821, 0.6527, 0.8138], ["Ge", 0.3574, 0.2329, 0.8647], ["Ge", 0.1763, 0.9684, 0.6986], ["O", 0.8214, 0.055, 0.9227], ["O", 0.3199, 0.3794, 0.8552], ["Ge", 0.115, 0.9104, 0.9265], ["Ge", 0.5295, 0.5375, 0.9462], ["Ge", 0.6724, 0.7473, 0.7307], ["O", 0.2591, 0.2495, 0.975], ["O", 0.947, 0.3449, 0.5553], ["O", 0.1313, 0.6584, 0.5513], ["O", 0.2556, 0.5481, 0.9239], ["O", 0.1745, 0.434, 0.5411], ["O", 0.3136, 0.8487, 0.71], ["Ge", 0.2527, 0.6655, 0.5852], ["O", 0.4582, 0.7288, 0.6482], ["Ge", 0.0805, 0.5679, 0.6532]]}, "definitions": "The barrier for holes is the channel's valence edge less the insulator's, and that for electrons is the insulator's conduction edge less the channel's. By our own rule, the glass's valence edge passes over one filled level for every 20 anions, which in oxides usually puts it 0.2 to 0.7 eV under the highest, and with nitrogen can put it further. Its conduction edge passes over up to as many empty levels that are spread over fewer than ten atoms.", "run_times": ["r²SCAN and HSE06 on the channel's crystal in our DFT code (8 atoms): 85 s on 16 vCPUs (Intel Xeon).", "melt, quench and vibrations of the glass with PET-MAD, 6 runs (115 atoms): 875 to 4,370 s each on 4 vCPUs (AMD EPYC, Intel Xeon).", "r²SCAN relaxation of the glass in our DFT code, 6 runs (115 atoms): 143 to 921 s each on 16 vCPUs (AMD EPYC, Intel Xeon).", "levels of the glass in our DFT code, once with HSE06 and twice with dielectric-dependent PBE0, 6 runs (115 atoms): 534 to 955 s each on 16 vCPUs (AMD EPYC, Intel Xeon).", "melt and quench of the insulator on the channel with PET-MAD, 10 runs (233 atoms): 832 to 1,341 s each on 16 vCPUs (AMD EPYC, Intel Xeon).", "r²SCAN relaxation of the stack in our DFT code, 10 runs (233 atoms): 201 to 411 s each on 16 vCPUs (AMD EPYC, Intel Xeon)."]}